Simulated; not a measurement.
{"formula": "Ba2YCu3O7", "space_group": "Pmmm", "property": "phonon-limited electrical resistivity", "method": {"name": "An attempt at harmonic phonons and their coupling to each spin's electrons by linear response in PBEsol, without spin–orbit coupling", "program": "dft", "known_error": "It leaves out magnons and disorder of the spins, and in our tests it gave 0.24 to 0.79 times the measured resistivities of seven magnets that are ordered at 300 K, and Fe's current a polarisation of 21%, against 77% measured in a film (arXiv:2412.20531)."}, "notes": ["It's in PBEsol since we don't run r²SCAN's linear response on magnets.", "The remaining notes are on the crystal's structure and ground state.", "Without a U, r²SCAN can turn an insulating oxide or halide with moments into a metal.", "r²SCAN can give a metal moments that are too large, or that the real one lacks, and can choose the wrong order."], "structure": {"cell": {"a": 3.82, "b": 3.868, "c": 11.638}, "sites": [["Ba", "2q", 0, 0, 0.318], ["Y", "1a", 0, 0, 0], ["Cu", "1h", 0.5, 0.5, 0.5], ["Cu", "2t", 0.5, 0.5, 0.1455], ["O", "1d", 0.5, 0, 0.5], ["O", "2r", 0, 0.5, 0.1222], ["O", "2s", 0.5, 0, 0.1223], ["O", "2t", 0.5, 0.5, 0.3411]], "relaxed_in": "r²SCAN", "starting_structure": "a measured one from the Crystallography Open Database"}, "values": {"resistivity_300K_microohm_cm": null}, "ground_state": {"method": "r²SCAN", "program": "dft", "energy_above_hull_meV_per_atom": 9, "magnetic_order": "antiferromagnetic"}, "notes_on_the_results": {"notes": ["No value is given. PBEsol loses its moments, so the response would be of another state than the ground state's. Either state may be the real one."]}, "run_times": {"this_property": ["PBEsol single point (26 atoms, 25 k-points, spin-polarised): 25 s on 4 vCPUs (Intel Xeon).", "PBEsol single point, 2 runs (26 atoms, 243 k-points): 9 s and 20 s (spin-polarised) on 16 vCPUs (AMD EPYC).", "PBEsol relaxation (26 atoms, 135 k-points, 7 steps): 46 s on 16 vCPUs (Intel Xeon).", "Together these used 22 vCPU-minutes."]}}